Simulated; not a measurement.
{"formula": "DyCuPb", "space_group": "P6_3/mmc", "property": "orbital make-up of the electronic states", "method": {"name": "r²SCAN, with Löwdin's projections of the states", "program": "our DFT code", "known_error": "In our tests on 61 crystals, our DFT code and VASP agreed within 0.05 eV on a centre and 1 point on a share nine times in ten, but another choice of orbitals often changes a share by 10 to 60% of itself, and typically moves a centre by 0.1 eV, or by 0.3 for an early metal's d and 0.7 for a metal's p."}, "notes": ["Our DFT code projects the states on free atoms' orbitals, made orthogonal by Löwdin's method, and our own script averages over energy, so counts and shares are approximate.", "A shell's centre is the mean energy of the middle 80% of its filled states, over all its element's atoms, and its marks are the means around their 10% and 90% points. Its count includes its share of the bonds, so a formally empty shell has one too.", "Energies are from the Fermi level, and states are counted down to −12 eV, or −17 for Dy 5d, Pb 6s and Pb 6p. A shell may have gaps between its marks, so its centre is a mean and needn't be a level. Weight in a distant band can pull a mark far out, and the centre too.", "Densities of states are of both spins, and are converged to about 5%, except beside narrow peaks and in dips. Those at the Fermi level are averaged over about 0.1 eV, so beside a steep edge they take in its tail.", "The rest of the states lies in shells that aren't named, such as most elements' outer s, or in no orbital, as between the atoms. Most metals' empty p shells aren't projected on, so their neighbours' counts and shares take in part of that weight.", "The d shell of Dy is wide enough to take in part of the neighbours' states, so its weight in the filled states and at the Fermi level can be too high.", "These states are calculated without spin–orbit coupling, which would split Pb 6p.", "The remaining notes are on the crystal's structure and ground state.", "A real form can lie above another if it is made at high pressure or temperature. DFT can also misrank two forms, as r²SCAN puts rutile above anatase, and hcp Co above bcc.", "Dy is calculated as trivalent, with its 4f electrons held in the core, so their moment and levels are left out. Its PAW file is pslibrary's, regenerated with an added f projector that was set by agreement with VASP.", "The ground state's values with spin–orbit coupling are our DFT code's without it, plus the changes that VASP finds in r²SCAN, since our DFT code can't add it with our PAW files that hold 4f electrons in the core."], "structure": {"cell": {"a": 4.549, "c": 7.487}, "sites": [["Dy", "2a", 0, 0, 0], ["Cu", "2c", "1/3", "2/3", 0.25], ["Pb", "2d", "1/3", "2/3", 0.75]], "relaxed_in": "r²SCAN", "starting_structure": "a calculated one from the Materials Project"}, "values": {"filled_shells": {"Dy 5d": {"electrons_per_atom": 2.1, "centre_eV": -2.35, "lower_mark_eV": -7.2, "upper_mark_eV": -0.4}, "Cu 3d": {"electrons_per_atom": 9.7, "centre_eV": -3.16, "lower_mark_eV": -3.7, "upper_mark_eV": -2.4}, "Pb 6s": {"electrons_per_atom": 1.5, "centre_eV": -9.44, "lower_mark_eV": -10.1, "upper_mark_eV": -6.2}, "Pb 6p": {"electrons_per_atom": 3.3, "centre_eV": -2.61, "lower_mark_eV": -4.8, "upper_mark_eV": -0.7}}, "states_at_the_fermi_level_per_eV_per_atom": 0.29, "mean_states_per_eV_per_atom_in_ranges_from_the_fermi_level": {"−1.5 to 0 eV": 0.52, "−0.3 to 0 eV": 0.26, "0 to 0.3 eV": 0.31, "0 to 1.5 eV": 0.43}, "shares_at_the_fermi_level_percent": {"Dy 5d": 66, "Pb 6p": 17, "Cu 3d": 9, "Pb 6s": 1, "the rest": 8}, "states_at_the_fermi_level_per_eV_per_atom_of_its_element": {"Dy 5d": 0.57, "Cu 3d": 0.079, "Pb 6s": 0.008, "Pb 6p": 0.14}}, "ground_state": {"method": "r²SCAN", "program": "our DFT code", "energy_above_hull_meV_per_atom": 94, "magnetic_order_without_4f_moments": "none"}, "notes_on_the_results": {"notes": ["Within 1.5 eV of the Fermi level the density of states, per eV and atom and averaged over about 0.1 eV, is highest (0.70) at −0.60 eV. Within 1.5 eV of the Fermi level it is lowest (0.25) at −0.20 eV.", "The remaining notes are on the crystal's structure and ground state.", "The crystal lies 94 meV per atom above another structure of this formula, one built by analogy with a form of DyAuPb, in space group F-43m."]}, "run_times": {"this_property": ["Our DFT code, r²SCAN single point with density of states (6 atoms, 405 k-points, 2,601-point k-mesh for the density of states): 22 s on 4 vCPUs (AMD EPYC)."]}}